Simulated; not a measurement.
{"formula": "Cs5Ga3Se7", "space_group": "C2/m", "property": "orbital make-up of the electronic states", "method": {"name": "r²SCAN+rVV10, with Löwdin's projections of the states", "program": "our DFT code", "known_error": "In our tests on 61 crystals, our DFT code and VASP agreed within 0.05 eV on a centre and 1 point on a share nine times in ten, but another choice of orbitals often changes a share by 10 to 60% of itself, and typically moves a centre by 0.1 eV, or by 0.3 for an early metal's d and 0.7 for a metal's p."}, "notes": ["Our DFT code projects the states on free atoms' orbitals, made orthogonal by Löwdin's method, and our own script averages over energy, so counts and shares are approximate.", "A shell's centre is the mean energy of the middle 80% of its filled states, over all its element's atoms, and its marks are the means around their 10% and 90% points. Its count includes its share of the bonds, so a formally empty shell has one too.", "Energies are from the valence-band top, and states are counted down to −17 eV. A shell may have gaps between its marks, so its centre is a mean and needn't be a level. Weight in a distant band can pull a mark far out, and the centre too.", "The shares of the highest filled and the lowest empty state are means over any states that are degenerate with them. Those within 0.3 eV can differ, since a flatter band nearby can outweigh that state.", "The rest of the states lies in shells that aren't named, such as most elements' outer s, or in no orbital, as between the atoms. Most metals' empty p shells aren't projected on, so their neighbours' counts and shares take in part of that weight.", "The empty d shell of Cs isn't projected on, so the other atoms' shares take in part of that weight.", "These states are calculated without spin–orbit coupling, which would split Cs 5p and Se 4p.", "The remaining notes are on the crystal's structure and ground state.", "The gap in r²SCAN+rVV10 is typically 20 to 30% too narrow, by our tests."], "structure": {"cell": {"a": 18.158, "b": 12.712, "c": 9.69, "beta": 108.6}, "sites": [["Cs", "4g", 0, 0.1478, 0], ["Cs", "4h", 0, 0.2866, 0.5], ["Cs", "4i", 0.4233, 0, 0.8066], ["Cs", "8j", 0.2321, 0.2052, 0.7814], ["Ga", "4i", 0.0717, 0, 0.4418], ["Ga", "4i", 0.2132, 0, 0.3158], ["Ga", "4i", 0.3479, 0, 0.1642], ["Se", "4i", 0.0663, 0, 0.6884], ["Se", "4i", 0.2031, 0, 0.0635], ["Se", "4i", 0.3517, 0, 0.4243], ["Se", "8j", 0.0968, 0.3454, 0.8944], ["Se", "8j", 0.1438, 0.1448, 0.3849]], "relaxed_in": "r²SCAN+rVV10", "starting_structure": "a measured one from the Crystallography Open Database"}, "values": {"filled_shells": {"Cs 5p": {"electrons_per_atom": 6.0, "centre_eV": -8.08, "lower_mark_eV": -8.4, "upper_mark_eV": -7.8}, "Ga 4s": {"electrons_per_atom": 1.0, "centre_eV": -6.66, "lower_mark_eV": -13.0, "upper_mark_eV": -4.7}, "Ga 4p": {"electrons_per_atom": 1.8, "centre_eV": null, "lower_mark_eV": null, "upper_mark_eV": -1.6}, "Se 4p": {"electrons_per_atom": 4.8, "centre_eV": -1.44, "lower_mark_eV": -4.3, "upper_mark_eV": -0.3}}, "shares_within_0.3_eV_of_the_valence_band_top_percent": {"Se 4p": 95, "the rest": 5}, "shares_within_0.3_eV_of_the_conduction_band_bottom_percent": {"Ga 4s": 38, "Se 4p": 34, "Ga 4p": 4, "the rest": 24}, "shares_of_the_highest_filled_state_percent": {"Se 4p": 96, "the rest": 4}, "shares_of_the_lowest_empty_state_percent": {"Ga 4s": 40, "Se 4p": 29, "Ga 4p": 4, "the rest": 27}}, "ground_state": {"method": "r²SCAN+rVV10", "program": "our DFT code", "energy_above_hull_meV_per_atom": 7, "magnetic_order": "none"}, "notes_on_the_results": {"notes": ["Part of Ga 4p lies far down, among the s bands, which pull its lower mark down to −12.3 eV, and can pull its centre too, which comes out at −5.30 eV, so neither is given as a value.", "The highest energy at which Cs 5p holds most of the states is −7.77 eV, and the next band begins 1.85 eV above that."]}, "run_times": {"this_property": ["Our DFT code, r²SCAN+rVV10 single point with density of states (30 atoms, 3×3×3 k-mesh, 6×6×6 k-mesh for the density of states): 3.5 min on 16 vCPUs (AMD EPYC)."]}}